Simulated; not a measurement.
{"formula": "Mg3Ir2Si", "space_group": "Fd-3m", "property": "relaxed structure and formation energy", "method": {"name": "r²SCAN", "program": "our DFT code", "known_error": "On alloys and other crystals with few anions or none in our tests, it missed measured formation enthalpies by 0.05 eV per atom and volumes by 1.5% on average. Its competing phases and elements may have used any of our builds. Put on one zero, their energies agreed within 0.13 meV per atom in nine of ten, but about one magnetic run in fifty ended in another state."}, "notes": ["A learned potential took the relaxation's first steps, and DFT finished it. No distortion of lower symmetry was looked for, except any that an order of spins or orbitals brings, so the crystal may be unstable against one.", "The values with spin–orbit coupling rest on a further run, with no atom moved. All the others leave it out. In our tests on six compounds, our DFT code and VASP differed by 0.01 eV per atom on average in the coupling's effect on the formation energy.", "The hull is built from a list of measured and predicted phases of these elements, in the same method. Most of those were relaxed by a learned potential and then loosely by DFT, which in a few left the potential's cell as it was.", "In our tests the cohesive energies of 22 transition metals missed by 0.4 eV per atom on average, and a compound carries its elements' errors in proportion.", "The states at the Fermi level are averaged over about 0.1 eV.", "The formation energy is relative to hcp Mg, fcc Ir and diamond Si.", "Our list of phases has no other structure of this formula, so none was compared."], "structure": {"origin_choice": 2, "cell": {"a": 11.582}, "sites": [["Mg", "48f", 0.4254, 0.125, 0.125], ["Ir", "32e", 0.2117, 0.2117, 0.2117], ["Si", "16c", 0, 0, 0]], "relaxed_in": "r²SCAN", "before_relaxation": {"source": "a guess, made by putting other elements into another crystal's structure, and relaxing or resizing it with learned potentials", "space_group": "Fd-3m", "origin_choice": 2, "cell": {"a": 11.588}, "sites": [["Mg", "48f", 0.427, 0.125, 0.125], ["Ir", "32e", 0.2111, 0.2111, 0.2111], ["Si", "16c", 0, 0, 0]]}}, "values": {"formation_energy_eV_per_atom": -0.581, "energy_above_hull_meV_per_atom": 0, "cohesive_energy_eV_per_atom": 4.59, "band_gap_eV": 0.0, "states_at_fermi_level_per_eV_per_atom": 0.28, "unenhanced_sommerfeld_coefficient_mJ_per_K2_per_mol_of_atoms": 0.67, "density_g_per_cm3": 8.3, "volume_Å3_per_atom": 16.18, "magnetic_order": "none", "formation_energy_with_spin_orbit_eV_per_atom": -0.57, "band_gap_with_spin_orbit_eV": 0.0, "states_at_fermi_level_with_spin_orbit_per_eV_per_atom": 0.24, "dimensions_of_bonding": 3, "is_polar": false, "nearest_neighbours_Å": {"Ir–Si": 2.53, "Mg–Ir": 2.71}, "neighbours": {"Mg": "4 Ir (2 at 2.71 and 2 at 2.85 Å), 2 Si at 2.88 Å and 8 Mg (4 at 3.01 and 4 at 3.27 Å)", "Ir": "3 Si at 2.53 Å, 6 Mg (3 at 2.71 and 3 at 2.85 Å) and 3 Ir at 2.84 Å", "Si": "6 Ir at 2.53 Å and 6 Mg at 2.88 Å [icosahedron]"}, "lowest_mixture_of_other_formulas": [{"formula": "Mg2Ir2Si", "space_group": "C2/m", "share_of_atoms": 0.556, "formation_energy_eV_per_atom": -0.639, "structure_is_from": "our own calculations"}, {"formula": "Mg3Ir", "space_group": "P6_3cm", "share_of_atoms": 0.222, "formation_energy_eV_per_atom": -0.35, "structure_is_from": "the Materials Project"}, {"formula": "Mg2IrSi", "space_group": "P6_3/mmc", "share_of_atoms": 0.222, "formation_energy_eV_per_atom": -0.642, "structure_is_from": "OQMD"}], "energy_above_that_mixture_meV_per_atom": -6}, "notes_on_the_results": {"notes": ["The relaxed crystal is itself among the listed phases, one built by analogy with a form of Ni₂Zn₃Si.", "No lower state came from starting with parallel spins."]}, "run_times": {"relaxation_and_ground_state": ["The learned potential PET-MAD, first guess at the structure, which DFT may not use (24 atoms): 14 s on 4 vCPUs (AMD EPYC).", "Our DFT code, r²SCAN single point, 3 runs (24 atoms): from 11 s (5×5×5 k-mesh, light settings) to 15 s (6×6×6 k-mesh) on 4 vCPUs (AMD EPYC), summing to 39 s.", "Our DFT code, r²SCAN single point, 2 runs (24 atoms, 5×5×5 k-mesh, spin-polarised, light settings): 6 to 9 s each on 16 vCPUs (AMD EPYC).", "Our DFT code, r²SCAN relaxation (24 atoms, 5×5×5 k-mesh, 4 steps): 9 s on 16 vCPUs (AMD EPYC).", "Our DFT code, r²SCAN single point with band energies (24 atoms, 5×5×5 k-mesh, bands at 29 k-points): 9 s on 16 vCPUs (AMD EPYC).", "Our DFT code, r²SCAN single point with density of states (24 atoms, 4×4×4 k-mesh, 8×8×8 k-mesh for the density of states): 9 s on 16 vCPUs (AMD EPYC).", "Our DFT code, r²SCAN+SOC single point with density of states (24 atoms, 4×4×4 k-mesh, 8×8×8 k-mesh for the density of states): 33 s on 16 vCPUs (AMD EPYC).", "Together these used 24 vCPU-minutes."]}}